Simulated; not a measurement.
{"property": "core-level binding energies and their shifts (XPS)", "surface": "bare Pd(111)", "species": "Hf(NMe2)4 (tetrakis(dimethylamido)hafnium), adsorbed whole. Its Hf is bonded to 2 Pd of the surface; 2 of its N are each bonded to 1 Pd of the surface.", "structure_from": "r²SCAN+rVV10 in our DFT code relaxed it, after a search with a learned potential. It's the lowest structure found in which the adsorbate stays whole, and its reactions, which may lead lower, weren't searched for. In that functional it lies at -3.71 eV from the clean slab and the free adsorbate.", "series": ["Core levels after adsorption of compounds of Hf on bare Pd(111), changing the ligands", "Core levels after adsorption of the compounds M(NMe2)4 on bare Pd(111), changing the central atom M", "Core levels after adsorption of Hf(NMe2)4 on the close-packed faces of bare metals, changing the metal"], "slab": "The slab was cut from the bulk crystal, with 4 atomic layers. The lowest 2 are held at the bulk's places. Here its cell has 64 Pd, Hf, 8 C, 4 N and 24 H in all, on 1.05 nm², which makes 0.95 of the added species per nm².", "definition": "A binding energy is the energy that takes one electron out of that atom's core shell, with the other electrons relaxed and the nuclei held, as in the main line of an X-ray photoelectron spectrum (XPS). It counts from the Fermi level. For a shift from a gas, the clean face's work function is added. A shift is this line less the other, so that a positive one is a higher binding energy. Its initial-state part is the change in the depth of the shell's Kohn–Sham level without a hole, and its final-state part is the rest, which is negative where the hole is better screened. Satellites, multiplets and vibrations are left out.", "method": "Plane-wave PAW DFT in VASP 6.6.1, in r²SCAN, RPBE and PBEsol, all on that one structure, with a cutoff of 450 eV, real-space projectors, Gaussian smearing of 0.15 eV, a shifted 3×3 mesh, and the Coulomb kernel cut off across the vacuum. The PAW files are Pd, Hf_sv_GW, C, N_GW and H. Each energy is the difference of two self-consistent total energies, with and without the hole (ΔSCF). The hole is spherical and has no spin, and the rest of the core is frozen. The runs have no spin. The electron goes to the Fermi level. Our own classical correction, for a charge and its mirror image with the calculated dipole, takes out the repulsion of the hole's periodic images. Charges are Bader's, from critic2, and count the hole's own. They're only a rough guide to a shift, since a hole makes its atom's basin swell, and the border between two atoms of one element moves easily. So a species' gain of Bader electrons overstates what the hole draws from the slab, most of all where its atom is bonded to the surface. A bond here is a distance within about 0.4 Å of the sum of two covalent radii.", "scale": "The calculation gives only differences, so each functional is made to match one measured line of each element, which no shift depends on: Hf 4f7/2 at 14.2 eV from the Fermi level in hafnium (as given by the X-Ray Data Booklet); N 1s at 405.52 eV in NH3 gas (as given by Jana and Herbert, 2023); C 1s at 290.84 eV in CH4 gas (as given by Wang and Chong, 2025); Pd 3d5/2 at 335.08 eV from the Fermi level in palladium (as given by NIST Technical Note 1289).", "known_errors": "Our lab check was on faces of metals, clean and with atoms or small molecules. r²SCAN missed 19 measured shifts of the substrate's own top atoms by 0.07 eV on average, or 20% of their mean size (RPBE by 0.06 eV and PBEsol by 0.06 eV), and by 0.1 at most, and had the right sign in 15 of the 15 of 0.2 eV or more. It missed 34 binding energies by 0.20 eV on average, or 0.05% (RPBE by 0.26 eV and PBEsol by 0.27 eV), and by 0.7 at most. In a change of those from one species or surface to another it missed by 0.29 eV, or 23% of the changes' mean size. That met our own marks. It had no case like this one, with such a species on this sort of substrate, so these values' errors may be larger. A transition metal's own line in a compound is less sure: r²SCAN missed 6 measured shifts of Ti, Cr, Fe and Co between gases by 0.45 eV on average, or 18% (HSE06 by 0.30 eV). The scale of Hf is set in a metallic crystal, and carries over to other materials less well. On such scales r²SCAN's binding energies of gases were off from measurements by -0.1 to +0.1 eV for Sn, -1.2 to -0.3 eV for Ti, -1.1 to -0.3 eV for Cr, +0.3 to +0.4 eV for Fe and +0.2 to +0.9 eV for Co (at most 0.3%), and no other element was tested. A distance between such a line and another element's has that error too, and shifts between like compounds should be surer. On the molecules by which we chose the PAW files, r²SCAN's shifts differed on average from those of all-electron PySCF, whose whole core relaxes, by 0.04 eV for Hf (2%; 3 molecules; 0.25 eV in the final-state part alone), 0.04 eV for N (1%; 8 molecules; 0.02 eV in the final-state part alone), 0.05 eV for C (1%; 10 molecules; 0.03 eV in the final-state part alone) and 0.12 eV for Pd (in a shift of only 0.0; 2 molecules; 0.01 eV in the final-state part alone). In tests on Al, Cu or Ru, a line moved by 0.02 eV on average and 0.07 at most with the holes twice as far apart, at the same coverage (6 holes, in PBEsol); by 0.01 eV on average and 0.02 at most with a finer k-mesh (6 holes, in PBEsol); by 0.04 eV on average and 0.14 at most with a cutoff of 600 eV and exact projectors (6 holes, in r²SCAN). At the top of a tall species the holes' distance moved one by 0.11 eV. No thicker slab of a metal was tested. No shift of a surface species from a free molecule was checked against measurements, and such a one also has the error of the face's vacuum level. The lines are for this coverage, and include the field of the species in the other cells. In three PBEsol tests outside metals, a quarter of the coverage moved a line by 0.14 to 0.37 eV, or 14 to 27% of the species' change to the vacuum level. A line also depends on its structure: bonds 0.02 Å shorter moved one molecule's Hf 4f by 0.22 eV.", "substrate": {"about": "Its own lines are of a hole in a supercell of 64 atoms of the bulk crystal, at the slab's calculated lattice. The scales' crystals have lattices of their own, so even a pure metal's line can differ a little from the one that sets its scale.", "binding_energy_eV": {"Pd 3d5/2": {"r²SCAN": 335.09, "RPBE": 335.09, "PBEsol": 335.09}}, "clean_face's_work_function_eV": {"r²SCAN": 5.28, "RPBE": 5.08, "PBEsol": 5.4}, "work_function_with_the_species_in_r²SCAN_eV": 3.8}, "lines": [{"line": "Hf 4f7/2", "atom": "Hf1", "which_is": "Hf in Hf(NMe2)4, bonded to 4 N, and to 2 Pd of the surface", "atoms_like_it_with_itself": 1, "bond_lengths_ang": {"N": [2.04, 2.04, 2.32, 2.32], "surface Pd": [2.74, 2.75]}, "height_over_the_clean_face's_outermost_heavy_atom_ang": 2.4, "binding_energy_eV": {"r²SCAN": 15.17, "RPBE": 15.05, "PBEsol": 14.9}, "shifts": [{"from": "free Hf(NMe2)4's Hf bonded to 4 N", "eV": {"r²SCAN": 0.25, "RPBE": 0.12, "PBEsol": 0.38}, "initial-state_part_in_r²SCAN_eV": 2.31, "final-state_part_in_r²SCAN_eV": -2.06}], "in_r²SCAN": {"bader_charge_without_and_with_the_hole_e": [2.28, 2.17], "species'_gain_of_bader_electrons_with_the_hole": 0.89, "correction_for_the_hole's_images_already_included_eV": -0.02}}, {"line": "N 1s", "atom": "N2", "which_is": "N in Hf(NMe2)4, bonded to 2 C and Hf, and to Pd of the surface", "atoms_like_it_with_itself": 2, "bond_lengths_ang": {"C": [1.46, 1.47], "Hf": [2.32], "surface Pd": [2.09]}, "height_over_the_clean_face's_outermost_heavy_atom_ang": 2.3, "binding_energy_eV": {"r²SCAN": 397.73, "RPBE": 397.77, "PBEsol": 397.93}, "shifts": [{"from": "free Hf(NMe2)4's N bonded to 2 C and Hf", "eV": {"r²SCAN": 0.04, "RPBE": -0.05, "PBEsol": 0.19}, "initial-state_part_in_r²SCAN_eV": 2.84, "final-state_part_in_r²SCAN_eV": -2.8}], "in_r²SCAN": {"bader_charge_without_and_with_the_hole_e": [-1.13, -1.16], "species'_gain_of_bader_electrons_with_the_hole": 0.71, "correction_for_the_hole's_images_already_included_eV": -0.01}}, {"line": "C 1s", "atom": "C3", "which_is": "C in Hf(NMe2)4, bonded to 3 H and N", "atoms_like_it_with_itself": 8, "bond_lengths_ang": {"H": [1.09, 1.1, 1.1], "N": [1.47]}, "height_over_the_clean_face's_outermost_heavy_atom_ang": 2.8, "binding_energy_eV": {"r²SCAN": 284.8, "RPBE": 284.79, "PBEsol": 284.73}, "shifts": [{"from": "free Hf(NMe2)4's C bonded to 3 H and N (the mean of 8 such atoms, at 290.92 eV in r²SCAN, which lie from 290.85 to 290.98)", "eV": {"r²SCAN": -0.83, "RPBE": -0.98, "PBEsol": -0.77}, "initial-state_part_in_r²SCAN_eV": 1.48, "final-state_part_in_r²SCAN_eV": -2.31}], "in_r²SCAN": {"bader_charge_without_and_with_the_hole_e": [0.29, -0.79], "species'_gain_of_bader_electrons_with_the_hole": 0.58, "range_of_the_like_atoms'_initial-state_shifts_from_this_one_eV": [-0.22, 0.07], "correction_for_the_hole's_images_already_included_eV": -0.02}}, {"line": "N 1s", "atom": "N4", "which_is": "N in Hf(NMe2)4, bonded to 2 C and Hf", "atoms_like_it_with_itself": 2, "bond_lengths_ang": {"C": [1.45, 1.45], "Hf": [2.04]}, "height_over_the_clean_face's_outermost_heavy_atom_ang": 3.6, "binding_energy_eV": {"r²SCAN": 397.5, "RPBE": 397.53, "PBEsol": 397.65}, "shifts": [{"from": "free Hf(NMe2)4's N bonded to 2 C and Hf", "eV": {"r²SCAN": -0.18, "RPBE": -0.3, "PBEsol": -0.08}, "initial-state_part_in_r²SCAN_eV": 1.6, "final-state_part_in_r²SCAN_eV": -1.78}], "in_r²SCAN": {"bader_charge_without_and_with_the_hole_e": [-1.28, -1.19], "species'_gain_of_bader_electrons_with_the_hole": 0.63, "correction_for_the_hole's_images_already_included_eV": -0.07}}, {"line": "Pd 3d5/2", "atom": "Pd5", "which_is": "surface Pd bonded to 9 Pd, and to N of the species", "atoms_like_it_with_itself": 2, "bond_lengths_ang": {"Pd": "2.75 to 2.86", "species N": [2.09]}, "height_over_the_clean_face's_outermost_heavy_atom_ang": 0.2, "binding_energy_eV": {"r²SCAN": 335.75, "RPBE": 335.68, "PBEsol": 335.68}, "shifts": [{"from": "the substrate's own line", "eV": {"r²SCAN": 0.67, "RPBE": 0.59, "PBEsol": 0.59}, "initial-state_part_in_r²SCAN_eV": 0.51, "final-state_part_in_r²SCAN_eV": 0.16}], "in_r²SCAN": {"bader_charge_without_and_with_the_hole_e": [0.14, 0.26], "correction_for_the_hole's_images_already_included_eV": 0.0}}, {"line": "Pd 3d5/2", "atom": "Pd6", "which_is": "surface Pd bonded to 9 Pd, and to Hf of the species", "atoms_like_it_with_itself": 2, "bond_lengths_ang": {"Pd": "2.73 to 2.80", "species Hf": [2.75]}, "height_over_the_clean_face's_outermost_heavy_atom_ang": 0.0, "binding_energy_eV": {"r²SCAN": 335.35, "RPBE": 335.28, "PBEsol": 335.25}, "shifts": [{"from": "the substrate's own line", "eV": {"r²SCAN": 0.26, "RPBE": 0.2, "PBEsol": 0.17}, "initial-state_part_in_r²SCAN_eV": -0.18, "final-state_part_in_r²SCAN_eV": 0.44}], "in_r²SCAN": {"bader_charge_without_and_with_the_hole_e": [-0.24, 0.0], "correction_for_the_hole's_images_already_included_eV": 0.0}}], "agreement_of_the_functionals": {"shifts_whose_sign_they_agree_on": 4, "shifts_whose_sign_they_disagree_on": 0, "other_shifts_within_0.1_eV_of_zero_in_one_or_more": 2, "their_mean_span": "0.19 eV, or 49% of the shifts' mean size"}, "clean_face's_top_atoms'_binding_energies_in_r²SCAN_eV": ["Pd bonded to 9 Pd, 0.0 Å deep: 334.83", "Pd bonded to 12 Pd, 2.2 Å deep: 335.02"], "structure": {"about": "In Å, with z along the outward normal. The atoms with lines are numbered, and the rest of the species and the slab's nearest atoms follow.", "cell_ang": [[11.004, 0.0, 0.0], [-5.502, 9.529, 0.0], [0.0, 0.0, 23.0]], "atoms": ["Hf1 0.00 0.00 0.00", "N2 -2.02 -1.14 -0.12", "C3 -2.07 -2.51 0.40", "N4 0.86 -1.41 1.20", "Pd5 -2.04 -1.18 -2.21", "Pd6 0.71 -1.21 -2.36", "C 2.07 2.52 0.39", "N 2.02 1.15 -0.12", "C 3.21 0.45 0.36", "H 2.01 2.50 1.49", "H 3.01 3.02 0.10", "H 1.24 3.12 0.01", "H 3.21 -0.59 0.03", "H 3.24 0.48 1.46", "H 4.13 0.94 -0.01", "C -1.28 1.06 2.56", "N -0.86 1.41 1.21", "C -1.25 2.76 0.89", "H -2.35 1.29 2.70", "H -1.14 0.00 2.76", "H -0.73 1.63 3.32", "H -0.97 3.02 -0.14", "H -0.79 3.50 1.56", "H -2.34 2.88 0.96", "C -3.21 -0.44 0.36", "H -1.24 -3.11 0.02", "H -3.02 -3.01 0.11", "H -2.02 -2.49 1.50", "H -3.20 0.60 0.03", "H -4.13 -0.92 -0.02", "H -3.25 -0.47 1.45", "C 1.25 -2.76 0.87", "C 1.29 -1.08 2.55", "H 0.96 -3.02 -0.16", "H 2.35 -2.89 0.93", "H 0.80 -3.50 1.55", "H 1.15 -0.02 2.76", "H 0.74 -1.65 3.31", "H 2.36 -1.30 2.68", "Pd 2.06 1.18 -2.21", "Pd -4.81 -1.19 -2.37", "Pd -6.17 1.19 -2.37", "Pd -3.44 1.21 -2.38", "Pd 3.46 -1.21 -2.38", "Pd -4.82 -5.94 -2.38", "Pd -0.66 -3.59 -2.38", "Pd -2.06 3.58 -2.36", "Pd 2.08 -3.58 -2.37", "Pd -2.05 -5.95 -2.38", "Pd -3.43 -3.58 -2.38", "Pd -0.69 1.21 -2.36", "Pd 2.07 -0.38 -4.60", "Pd 0.70 -2.78 -4.64", "Pd -0.69 -0.40 -4.60", "Pd -2.05 -2.76 -4.59", "Pd -3.41 -0.40 -4.59"]}, "run_times": ["the ground state of a slab in VASP, in PBEsol and then RPBE and then r²SCAN (101 atoms): 3,671 s on 16 vCPUs (Intel Xeon).", "a core hole of a slab in VASP, in PBEsol and then RPBE and then r²SCAN, 6 runs (101 atoms): 2,693 to 4,520 s each on 16 vCPUs (AMD EPYC, Intel Xeon)."]}